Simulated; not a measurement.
{"formula": "CdAlSbTe", "space_group": "R3m", "property": "point defect", "of": {"defect": "Si on Al's site"}, "method": {"name": "DD-RSH-CAM supercell at one k-point, with the atoms held where r²SCAN+rVV10 left them after a search in PBEsol, and corrected for its size", "program": "Our DFT code for the hybrid's energies, with VASP 6.6.1 for the search and the defect's orbitals, our DFT code for the band gap and the permittivities, and pydefect 0.10.1 for the correction", "known_error": "Seventeen donors' levels were 0.19 eV from measured ones on average, but the six deeper than 0.1 eV were 0.4 off and the worst 1.7. Those checks against measurement, and any on this hybrid's levels in the notes, took its energies from VASP, and weren't repeated with our DFT code's, which are used here."}, "notes": ["Charges from +1 to −3 were calculated, in a supercell of 48 atoms whose images lie 11.8 Å apart. There, at one mean-value k-point, away from Γ, VASP relaxed 21 defect structures with PBEsol, and then, with r²SCAN+rVV10, the best at each charge that the defect held. A relaxation stops, often at its first step in the second functional, once it is predicted to gain under 4 meV more in the first or 8 meV in the second, and that gain is counted. One that runs out of steps may have up to 50 meV left. The size correction (after Kumagai and Oba) uses a static permittivity of 11.0 to 11.6 by axis.", "Only the nearest neighbours are listed, so longer bonds may be left out.", "The remaining notes are on the crystal's structure and ground state.", "The gap in r²SCAN+rVV10 is typically 20 to 30% too narrow, by our tests.", "With spin–orbit coupling a gap in r²SCAN+rVV10 is usually too narrow, so it needn't be nearer the real one than the gap without."], "caution": "Some of these results are doubtful; see the notes after them.", "values": {"host_band_gap_eV": 1.97, "stable_charges": [1, 0, -1], "transition_levels": [{"charges": "+1/0", "above_valence_band_eV": 1.64, "below_conduction_band_eV": 0.33}, {"charges": "0/-1", "above_valence_band_eV": 1.72, "below_conduction_band_eV": 0.25}]}, "structure": {"cell": {"a": 4.44, "c": 22.177}, "sites": [["Cd", "3a", 0, 0, 0], ["Al", "3a", 0, 0, 0.4946], ["Sb", "3a", 0, 0, 0.1249], ["Te", "3a", 0, 0, 0.614]], "relaxed_in": "r²SCAN+rVV10", "starting_structure": "a calculated one from the Materials Project"}, "ground_state": {"method": "r²SCAN+rVV10", "program": "our DFT code", "energy_above_hull_meV_per_atom": 15, "magnetic_order": "none"}, "notes_on_the_results": {"notes": ["VASP then ran DD-RSH-CAM on three of the defect's structures and on the perfect cell, with the atoms held. Those are the states that were stable in r²SCAN or might become so, and the hybrid hasn't tested any other charge. The valence-band top is the perfect cell's highest level, moved by r²SCAN's step from its k-point to the true top, and the gap of 2.0 eV is DD-RSH-CAM's by our DFT code. These values leave out spin–orbit coupling, which narrows the ground state's gap by 0.23 eV. DD-RSH-CAM's share of exact exchange falls from 100% at short range to 11% at long range, which is the inverse of the crystal's electronic permittivity, and is half way between at 0.4 Å. Our DFT code then ran each of VASP's DD-RSH-CAM supercells again, with its own PAW files, starting from VASP's spins, and sought no other spin. The hybrid's energies and forces, the potentials for its size corrections and the perfect cell's levels are all our DFT code's. VASP's runs give only the shapes and heights of the defect's orbitals, which decide whether a state counts, and the atoms' shares of the spin.", "As the Fermi level rises through the gap, the defect's charge goes from +1 to 0, then −1. (+1/0) lies 1.64 eV above the valence-band top and 0.33 eV below the conduction-band bottom. (0/−1) lies 1.72 eV above the valence-band top and 0.25 eV below the conduction-band bottom.", "Counting from the valence-band top, the study from r²SCAN+rVV10's energies, in HSE06's gap of 1.8 eV, has (+1/0) at 1.48 eV; (0/−1) at 1.50 eV. That puts (+1/0) 0.30 eV and (0/−1) 0.27 eV below HSE06's conduction-band bottom.", "At a charge of +1, it has 1 Te at 2.57 Å and 3 Sb at 2.64 Å, where Al had 1 Te at 2.65 Å and 3 Sb at 2.69 Å. At a charge of 0, with one unpaired electron and 79% of the atoms' spin on one Si, three Sb and one Te, it has 1 Te at 2.64 Å and 3 Sb at 2.70 Å, where Al had 1 Te at 2.65 Å and 3 Sb at 2.69 Å. At a charge of −1, it has 3 Sb at 2.69 Å and 3 Cd at 3.21 to 3.27 Å, where Al had 1 Te at 2.65 Å and 3 Sb at 2.69 Å (of which 1 Te is now 4.01 Å away), and lies 1.7 Å off the site.", "The charge 0 is stable by only 0.04 eV, which is within this method's error, so it may not be stable at all."]}, "run_times": {"this_property": ["Our DFT code, r²SCAN DFPT permittivity and Born charges with their ground state (4 atoms, 196 k-points, 784-point k-mesh for the density and further k-points of its own for the field's response): 1.9 min on 4 vCPUs (Intel Xeon 6975P-C).", "Our DFT code, RPA@r²SCAN dielectric matrix at one q-point with its ground state (4 atoms, 4 k-points, 1,133 empty bands, 150 eV screening cutoff): 6 s on 16 vCPUs (AMD EPYC).", "Our DFT code, DD-RSH-CAM single point (4 atoms, 108 k-points): 30 s on 16 vCPUs (Intel Xeon).", "Our DFT code, r²SCAN single point, 2 runs (4 atoms): 2 s (75 k-points) and 7 s (338 k-points) on 4 vCPUs.", "Our DFT code, r²SCAN single point with band energies, 3 runs (4 atoms): from 3 s (75 k-points, bands at 3 k-points) to 14 s (196 k-points, bands at 4 k-points) on 4 vCPUs (AMD EPYC), summing to 23 s.", "Our DFT code, HSE06 single point with band energies (4 atoms, 75 k-points, bands at 1 k-point): 25 s on 16 vCPUs (AMD EPYC).", "Our DFT code, r²SCAN DFPT Γ-point phonons, permittivity and Born charges with their ground state (4 atoms, 108 k-points, 432-point k-mesh for the density and further k-points of its own for the field's response): 3.5 min on 4 vCPUs (Intel Xeon).", "pydefect, finite-size charge corrections, 30 runs: 2 to 4 s each on 4 vCPUs, summing to 70 s.", "Our DFT code, DD-RSH-CAM single point of a supercell, 4 runs (48 atoms, 1 k-point): from 3.1 min to 8.4 min (spin-polarised) on 4 vCPUs (Intel Xeon), summing to 20 min.", "Its runs, timed or not, include those on the perfect crystal, and the semilocal search for the defect's structures."]}}